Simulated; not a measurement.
{"formula": "Ca3Cu2O5", "space_group": "Immm", "property": "Bader charges", "method": {"name": "r²SCAN, with Bader's analysis of the density", "program": "our DFT code", "known_error": "In our tests on over 100 crystals, our DFT code's and VASP's mean charges of an element differed by 0.01 e in the median, and by about 0.3 e at most, in perchlorates, where our DFT code's match a calculation with all the electrons."}, "notes": ["Sites are numbered by element in the order of the structure's list, and are given only where an element's atoms differ by 0.05 e or more.", "A Bader charge is not an oxidation state: in a salt it's usually smaller, and in an alloy it also counts how the atoms share the space.", "Our own script averages the atoms' charges, and gives any maximum of the density on a bond between two like atoms of a non-metal or metalloid to those atoms.", "The remaining notes are on the crystal's structure and ground state.", "r²SCAN can choose the wrong magnetic order, or give one to a crystal that really has none."], "caution": "The crystal's structure or ground state is in some doubt; see the notes after the results.", "structure": {"cell": {"a": 3.215, "b": 3.803, "c": 19.792}, "sites": [["Ca", "2a", 0, 0, 0], ["Ca", "4i", 0, 0, 0.1879], ["Cu", "4i", 0, 0, 0.4024], ["O", "2c", 0.5, 0.5, 0], ["O", "4i", 0, 0, 0.3046], ["O", "4j", 0.5, 0, 0.0962]], "relaxed_in": "r²SCAN", "starting_structure": "a calculated one, made by putting other elements into a structure from the Materials Project or the Crystallography Open Database and relaxing it with the learned potential PET-OMat"}, "values": {"mean_charges_e": {"Ca": 1.56, "Cu": 0.98, "O": -1.33}, "charges_of_unlike_sites_e": {"O1": -1.3, "O2": -1.38, "O3": -1.29}, "mean_basin_volumes_Å3": {"Ca": 11.3, "Cu": 11.1, "O": 12.9}}, "ground_state": {"method": "r²SCAN", "program": "our DFT code", "energy_above_hull_meV_per_atom": 4, "magnetic_order": "antiferromagnetic"}, "notes_on_the_results": {"notes": ["The remaining notes are on the crystal's structure and ground state.", "Without a U, the gap in r²SCAN of a compound with moments on an open d shell can be several times too narrow."]}, "run_times": {"this_property": ["Our DFT code, r²SCAN single point with Bader charges (20 atoms, 160 k-points, spin-polarised): 56 s on 16 vCPUs (AMD EPYC)."]}}